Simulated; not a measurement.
{"formula": "CaAl2", "space_group": "Fd-3m", "property": "a structure, formation energy and energy above competing phases from up to four learned potentials", "method": {"name": "a look by learned potentials, starting from the crystal as relaxed in r²SCAN", "program": "UPET 0.3.1; MACE 0.3.16; ASE 3.30", "run_in": "the learned potential PET-MAD", "as_run": ["Learned potentials relaxed the crystal again, with its symmetry kept, so the structure and all values here come from their relaxations and not from DFT's. They give no moments and no gap. This is PET-MAD's structure."], "in_general": "Up to four learned potentials, and not DFT, relax the crystal, its elements and its likeliest competing phases: PET-MAD 1.6 and PET-OMATPES, which learned r²SCAN, and PET-OMat and MACE-MPA-0, which learned PBE. The first that suits it gives the values. None has dispersion or tells magnetic orders apart. For nine in ten dense, nonmagnetic crystals, volume was within 1% of r²SCAN's, and energy above competing phases within 25 meV per atom. ASE relaxes each structure, and our own scripts compare their energies. A gas is taken as a solid, with a fixed correction to r²SCAN's gas in the potentials that learned that functional."}, "notes": ["potential | learned from | space group | volume (Å³ per atom) | formation energy (eV per atom) | height above the lowest mixture (meV per atom) | height above the formula's lowest other listed structure (meV per atom)", "Fixed settings of the potentials' relaxations of a crystal and its competing phases, unless a run says otherwise: BFGS moves the atoms and the cell together, in steps of up to 0.15 Å, until the forces are under 0.003 eV/Å or ten energies in a row lie within 0.04 meV per atom. It stops after 300 steps, or fewer in a cell of over 20 atoms, and has then settled only if its energy moved by under 2 meV per atom in the last fifth of those steps."], "values": {"volume_in_a_learned_potential_at_its_own_relaxed_structure_in_Å³_per_atom": 21.3, "formation_energy_in_a_learned_potential_at_its_own_relaxed_structures_in_eV_per_atom": -0.362, "energy_above_competing_phases_in_a_learned_potential_at_its_own_relaxed_structures_in_meV_per_atom": -32}, "structure": {"origin_choice": 2, "cell": {"a": 7.983}, "sites": [["Ca", "8a", 0.125, 0.125, 0.125], ["Al", "16d", 0.5, 0.5, 0.5]], "relaxed_in": "r²SCAN", "starting_structure": "a measured one from the Crystallography Open Database"}, "notes_on_the_results": {"notes": ["Learned potentials relaxed the crystal again, with its symmetry kept, so the structure and all values here come from their relaxations and not from DFT's. They give no moments and no gap. This is PET-MAD's structure.", "Relaxed CaAl₂: space group Fd-3m, 6 atoms in the primitive cell, 21.30 Å³ per atom, 2.44 g/cm³", "{\"group\": \"Fd-3m\", \"origin\": 2, \"cell\": {\"a\": 7.996}, \"sites\": [[\"Ca\", \"8a\", 0.125, 0.125, 0.125], [\"Al\", \"16d\", 0.5, 0.5, 0.5]]}", "Neighbours: Ca has 12 Al at 3.31 Å and 4 Ca at 3.46 Å. Al has 6 Al at 2.83 Å and 6 Ca at 3.31 Å [icosahedron].", "PET-MAD | r²SCAN | Fd-3m | 21.30 | −0.362 | −32 | −18", "PET-OMATPES | r²SCAN | Fd-3m | 21.19 | −0.355 | −27 | −11", "PET-OMat | PBE | Fd-3m | 21.47 | −0.332 | −20 | 13", "MACE-MPA-0 | PBE | Fd-3m | 21.17 | −0.341 | −38 | −13", "Each potential's energies are on its own scale. It relaxed the elements too, and the listed phases that were likeliest to compete: 8 compounds of other formulas and 2 other structures of this formula. In PET-MAD the energy above these competing phases is −32 meV per atom, which is the height above the mixture.", "In PET-MAD and PET-OMATPES, the lowest mixture is 89% Ca₇Al₁₃ (structure by analogy, space group P-3m1) and 11% CaAl₄ (from the Materials Project, space group I4/mmm), by atoms. In PET-OMat and MACE-MPA-0, it is 83% Ca₇Al₁₃ (structure by analogy, space group P-3m1) and 17% CaAl₃ (from Alexandria, space group P6_3/mmc), by atoms. In each potential, the formula's lowest other listed structure is CaAl₂ (structure by analogy, space group P6_3/mmc).", "Relaxing the crystal took 2 steps in PET-MAD, 2 steps in PET-OMATPES (from PET-MAD's result), 2 steps in PET-OMat and 2 steps in MACE-MPA-0."]}, "run_times": {"this_calculation": ["The learned potentials MACE-MPA-0, PET-MAD, PET-OMat and PET-OMATPES, relaxation in each, 15 runs: from 16 s (1 atom) to 37 s (11 atoms) on 4 vCPUs, summing to 7.2 min."]}}